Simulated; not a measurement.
{"formula": "Cs2BiSb2", "space_group": "Fmmm", "property": "electric field gradients and quadrupole couplings", "method": {"name": "r²SCAN+rVV10", "program": "dft", "known_error": "In our tests on 74 crystals, 83 quadrupole couplings of various elements lay typically 10% from the measured ones, and within 25% four times in five, though small ones can be far off."}, "notes": ["The gradients are for atoms at rest. Vzz is the tensor's principal value of largest size. A coupling is the size of eQVzz/h, for the isotope's tabulated quadrupole moment Q (Stone, IAEA, INDC(NDS)-0833, 2021, and for Bi arXiv:2503.19488). A site's number counts its element's sites in the structure's order. The gradients are calculated with harder PAW data than usual, which can change the gradients at elements other than Bi by about a tenth.", "Spin–orbit coupling is left out, which can move the gradients at and beside Bi and Sb. In our tests it moved some heavy elements' by next to nothing, and Bi's in Bi₂Se₃ by over half.", "The remaining notes are on the crystal's structure and ground state.", "Without spin–orbit coupling, the gap in r²SCAN+rVV10 of a compound of Pb, Bi or Po can be far wider than the real one, as it is in PbTe and Bi₂Te₃."], "values": {"sites": {"Cs1": {"Vzz_1e21_V_per_m2": 5.24, "asymmetry": 0.38, "isotope": "133Cs", "quadrupole_coupling_size_MHz": 0.435, "highest_NQR_line_MHz": 0.092}, "Cs2": {"Vzz_1e21_V_per_m2": 5.33, "asymmetry": 0.49, "isotope": "133Cs", "quadrupole_coupling_size_MHz": 0.442, "highest_NQR_line_MHz": 0.092}, "Bi": {"Vzz_1e21_V_per_m2": -73.5, "asymmetry": 0.25, "Vzz_axis": "along b", "isotope": "209Bi", "quadrupole_coupling_size_MHz": 750, "highest_NQR_line_MHz": 124}, "Sb": {"Vzz_1e21_V_per_m2": -29.6, "asymmetry": 0.48, "isotope": "121Sb", "quadrupole_coupling_size_MHz": 388, "highest_NQR_line_MHz": 112}}}, "structure": {"cell": {"a": 9.906, "b": 11.638, "c": 16.482}, "sites": [["Cs", "8f", 0.25, 0.25, 0.25], ["Cs", "8h", 0, 0.2508, 0], ["Bi", "8i", 0, 0, 0.3273], ["Sb", "16n", 0.2494, 0, 0.416]], "relaxed_in": "r²SCAN+rVV10", "starting_structure": "a calculated one, made by putting other elements into a structure from the Materials Project or the Crystallography Open Database and relaxing it with the learned potential PET-OMat"}, "ground_state": {"method": "r²SCAN+rVV10", "program": "dft", "energy_above_hull_meV_per_atom": 30, "magnetic_order": "none"}, "notes_on_the_results": {"notes": ["By Löwdin's projections, Bi's p orbital along the axis of Vzz holds 1.36 electrons, and the two across it 0.97 each on average. These counts move charge from anions to cations, so they compare only between sites with like neighbours, and to about 0.03 electron. In our tests such counts followed large changes of a gradient, but not always those of about 10%."]}, "run_times": {"this_property": ["r²SCAN+rVV10 single point with electric field gradients (10 atoms, 96 k-points, 800 eV cutoff): 2.1 min on 4 vCPUs (Intel Xeon).", "r²SCAN+rVV10 single point (10 atoms, 96 k-points): 62 s on 4 vCPUs (Intel Xeon).", "Together these used 12 vCPU-minutes."]}}